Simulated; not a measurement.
{"formula": "C24H30N8O6S2", "space_group": "P-1", "property": "Bader charges", "method": {"name": "r²SCAN+rVV10, with Bader's analysis of the density", "program": "our DFT code", "known_error": "In our tests on over 100 crystals, our DFT code's and VASP's mean charges of an element differed by 0.01 e in the median, and by about 0.3 e at most, in perchlorates, where our DFT code's match a calculation with all the electrons."}, "notes": ["Sites are numbered by element in the order of the structure's list, and are given only where an element's atoms differ by 0.05 e or more.", "A Bader charge is not an oxidation state: in a salt it's usually smaller, and in an alloy it also counts how the atoms share the space.", "Our own script averages the atoms' charges, and gives any maximum of the density on a bond between two like atoms of a non-metal or metalloid to those atoms."], "caution": "The crystal's structure or ground state is in some doubt; see the notes after the results.", "structure": {"cell": {"a": 6.119, "b": 7.272, "c": 15.337, "alpha": 93.8, "beta": 96.7, "gamma": 98.05}, "sites": [["C", "2i", 0.0295, 0.1276, 0.2495], ["C", "2i", 0.0602, 0.0712, 0.1646], ["C", "2i", 0.1049, 0.9163, 0.9052], ["C", "2i", 0.1662, 0.8042, 0.7353], ["C", "2i", 0.1604, 0.5913, 0.1899], ["C", "2i", 0.2834, 0.4419, 0.016], ["C", "2i", 0.3, 0.8472, 0.8895], ["C", "2i", 0.3308, 0.7901, 0.8042], ["C", "2i", 0.3571, 0.3781, 0.9392], ["C", "2i", 0.3562, 0.6393, 0.1606], ["C", "2i", 0.425, 0.566, 0.0788], ["C", "2i", 0.4466, 0.7448, 0.4096], ["H", "2i", 0.0305, 0.488, 0.1539], ["H", "2i", 0.1553, 0.1184, 0.3042], ["H", "2i", 0.1135, 0.3954, 0.0269], ["H", "2i", 0.1236, 0.6551, 0.2513], ["H", "2i", 0.1931, 0.8653, 0.4502], ["H", "2i", 0.2083, 0.0147, 0.151], ["H", "2i", 0.1875, 0.5379, 0.4122], ["H", "2i", 0.2438, 0.2834, 0.8912], ["H", "2i", 0.253, 0.3249, 0.6092], ["H", "2i", 0.258, 0.0862, 0.5918], ["H", "2i", 0.3985, 1.0145, 0.4105], ["H", "2i", 0.4256, 0.8393, 0.9446], ["H", "2i", 0.4454, 0.4645, 0.4095], ["H", "2i", 0.4806, 0.7352, 0.7911], ["H", "2i", 0.4803, 0.743, 0.2004], ["O", "2i", 0.0741, 0.8389, 0.5686], ["O", "2i", 0.112, 0.5288, 0.6142], ["O", "2i", 0.4406, 0.7614, 0.6212], ["N", "2i", 0.0902, 0.9723, 0.9937], ["N", "2i", 0.3227, 0.8824, 0.4146], ["N", "2i", 0.356, 0.5709, 0.4169], ["N", "2i", 0.3422, 0.2174, 0.6051], ["S", "2i", 0.2007, 0.7282, 0.6265]], "relaxed_in": "r²SCAN+rVV10", "starting_structure": "a measured one from the Crystallography Open Database"}, "values": {"mean_charges_e": {"C": 0.14, "H": 0.24, "O": -1.41, "N": -1.12, "S": 3.39}, "charges_of_unlike_sites_e": {"C1": -0.01, "C2": -0.02, "C3": 0.36, "C4": -0.21, "C5": -0.08, "C6": -0.04, "C7": -0.02, "C8": -0.01, "C9": -0.05, "C10": -0.05, "C11": -0.01, "C12": 1.84, "H1": 0.05, "H2": 0.1, "H3": 0.05, "H4": 0.06, "H5": 0.49, "H6": 0.1, "H7": 0.51, "H8": 0.05, "H9": 0.51, "H10": 0.49, "H11": 0.49, "H12": 0.1, "H13": 0.5, "H14": 0.09, "H15": 0.04, "N1": -0.5, "N2": -1.31, "N3": -1.34, "N4": -1.33}, "mean_basin_volumes_Å3": {"C": 10.8, "H": 4.9, "O": 17.5, "N": 16.4, "S": 5.1}}, "ground_state": {"method": "r²SCAN+rVV10", "program": "our DFT code", "energy_above_hull_meV_per_atom": 192, "magnetic_order": "none"}, "notes_on_the_results": {"notes": ["The basins leave out 2% of the cell, where the density is under 0.001 electrons per bohr³.", "The remaining notes are on the crystal's structure and ground state.", "In our tests on crystals of molecules, so narrow a gap in r²SCAN+rVV10 was typically 25 to 40% narrower than HSE06's, which may itself be too narrow."]}, "run_times": {"this_property": ["Our DFT code, r²SCAN+rVV10 single point with Bader charges (70 atoms, 60 k-points): 44 s on 16 vCPUs (AMD EPYC)."]}}